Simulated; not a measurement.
{"formula": "Mn3Ni12Ge", "space_group": "P4/mmm", "property": "electric field gradients and quadrupole couplings", "method": {"name": "r²SCAN", "program": "our DFT code", "known_error": "In our tests on 74 crystals, none a known magnet or with a U, 83 quadrupole couplings lay typically 10% from the measured ones, but small ones can be far off, and in four salts with nearly degenerate d orbitals Fe's Mössbauer splittings were mostly 1.6 to 3 times too large."}, "notes": ["The gradients are for atoms at rest. Vzz is the tensor's principal value of largest size. A coupling is the size of eQVzz/h, for the isotope's tabulated quadrupole moment Q (Stone, IAEA, INDC(NDS)-0833, 2021). A site's number counts its element's sites in the structure's order.", "The gradients are those of the magnetic state, whose order, uneven filling of the orbitals or slight distortion can give a site a gradient or an asymmetry that the structure's symmetry forbids. Where it makes a site's atoms differ, the largest is given. An NQR line leaves out the hyperfine field of that order, which would split it.", "The remaining notes are on the crystal's structure and ground state.", "r²SCAN can give a metal moments that are too large, or that the real one lacks, and can choose the wrong order."], "caution": "Some of these results are doubtful; see the notes after them.", "structure": {"cell": {"a": 3.554, "c": 14.133}, "sites": [["Mn", "1a", 0, 0, 0], ["Mn", "2g", 0, 0, 0.2499], ["Ni", "1c", 0.5, 0.5, 0], ["Ni", "1d", 0.5, 0.5, 0.5], ["Ni", "2h", 0.5, 0.5, 0.2517], ["Ni", "4i", 0, 0.5, 0.1254], ["Ni", "4i", 0, 0.5, 0.3764], ["Ge", "1b", 0, 0, 0.5]], "relaxed_in": "r²SCAN", "starting_structure": "a calculated one from the Alexandria database"}, "values": {"sites": {"Mn1": {"Vzz_1e21_V_per_m2": 0.0}, "Mn2": {"Vzz_1e21_V_per_m2": 0.27, "asymmetry": 0.0, "Vzz_axis": "along c", "isotope": "55Mn", "quadrupole_coupling_size_MHz": 2.15, "highest_NQR_line_MHz": 0.645}, "Ni1": {"Vzz_1e21_V_per_m2": 1.07, "asymmetry": 0.0, "isotope": "61Ni", "quadrupole_coupling_size_MHz": 4.17, "highest_NQR_line_MHz": 2.09}, "Ni2": {"Vzz_1e21_V_per_m2": -2.56, "asymmetry": 0.0, "isotope": "61Ni", "quadrupole_coupling_size_MHz": 10.0, "highest_NQR_line_MHz": 5.02}, "Ni3": {"Vzz_1e21_V_per_m2": 1.52, "asymmetry": 0.0, "isotope": "61Ni", "quadrupole_coupling_size_MHz": 5.97, "highest_NQR_line_MHz": 2.98}, "Ni4": {"Vzz_1e21_V_per_m2": 1.14, "asymmetry": 0.07, "isotope": "61Ni", "quadrupole_coupling_size_MHz": 4.45, "highest_NQR_line_MHz": 2.23}, "Ni5": {"Vzz_1e21_V_per_m2": -1.08, "asymmetry": 0.59, "isotope": "61Ni", "quadrupole_coupling_size_MHz": 4.23, "highest_NQR_line_MHz": 2.23}, "Ge": {"Vzz_1e21_V_per_m2": null}}}, "ground_state": {"method": "r²SCAN", "program": "our DFT code", "energy_above_hull_meV_per_atom": 4, "magnetic_order": "ferromagnetic"}, "notes_on_the_results": {"notes": ["In 10²¹ V/m², Vzz comes out as +0.22 (asymmetry 0.00) at Ge. That isn't given as a value, since it changes much with the k-points.", "By Löwdin's projections, Mn2's d orbitals hold 5.71 electrons, and dxy + dx²−y² − (dxz + dyz)/2 − dz² is 0.00, with z along the axis of Vzz. These counts move charge from anions to cations, so they compare only between sites with like neighbours, and to about 0.03 electron. A positive imbalance makes Vzz more positive, but uneven p orbitals, which aren't counted, often outweigh it.", "At Mn1, Vzz is under 0.005 in size, and is counted as zero.", "The gradient at Ni1, Ni2, Ni3, Ni4 and Ni5 is less sure than the known error says. In our repeats of gradients over 0.3 × 10²¹ V/m² that passed our other checks, our DFT code's and VASP's sizes differed by over a quarter at 17 of 48 sites of Ni and 12 of 44 of Ir, against 4% of all others.", "At Ni1, Ni2, Ni3, Ni4 and Ni5, a coarser mesh of k-points may change the gradient by up to a quarter, or by 0.04 × 10²¹ V/m² where it is small."]}, "run_times": {"this_property": ["Our DFT code, r²SCAN single point with electric field gradients, 2 runs (16 atoms, spin-polarised): 68 s (484 k-points) and 79 s (1,014 k-points) on 16 vCPUs.", "Our DFT code, r²SCAN single point (16 atoms, 1,352 k-points, spin-polarised): 2.0 min on 16 vCPUs (AMD EPYC).", "Together these used 71 vCPU-minutes."]}}